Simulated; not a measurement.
{"material": "amorphous Si₀.₈Al₀.₂O₁.₆₃N₀.₁₈ on Si", "family": "amorphous insulators on silicon, germanium and other cubic channels", "design": {"channel": "Si", "host": "Si", "guest": "Al", "share": 0.2, "nitrogen": 0.1}, "what": "one periodic stack of amorphous Si₀.₈Al₀.₂O₁.₆₃N₀.₁₈ and Si(001), with two interfaces", "formula": "Al9N9O88Si124", "method": "A stack is periodic, with two abrupt interfaces on Si(001), and has no native oxide, interlayer, hydrogen or fixed charge. The insulator has just enough extra anions to take the electrons of the faces' cut bonds. The insulator was melted and quenched between the faces by the learned potential PET-MAD, with every mass set to 25 u, under restraints that keep the channel whole, its back bonds free of anions, the anions apart and the film unpolarised. Then r²SCAN relaxed it for up to about eight steps at one k-point, with the channel's inner planes held, and lined up the two sides by the potentials at their atoms. The insulator's edges are medians over 6 cells of the glass alone, which PET-MAD quenched and r²SCAN relaxed. They are from PBE0 with 1/ε∞ of exact exchange, in one snapshot of PET-MAD's zero-point and 300 K vibrations. The channel's edges are HSE06's at r²SCAN's lattice, with the valence edge raised as spin–orbit coupling raises r²SCAN's. The code is our DFT code, but for the channel's lattice and spin–orbit shift and the glass's ε∞, which are VASP's.", "check_against_measurements": {"summary": "This method failed its check, against internal photoemission from one group on 12 channels and photoemission from seven groups on silicon. Between channels, a change in the insulator's conduction edge over the channel's valence edge was 0.68 eV off (root mean square), where 0.5 was allowed and predicting no change gives 0.70. A change of insulator was 0.69 eV off for electrons, against 0.64, and 0.87 for holes, against 0.92. Without silica, both were about twice as far off as predicting no change. Against internal photoemission, the conduction edges of insulators other than silica lay 0.5 eV too low on silicon, on average, and 0.5 eV too high on germanium. Barriers for holes were 0.7 eV too high on average, and Al₂O₃'s and HfO₂'s on silicon 0.9 to 2.3 eV too high. Nine of the alloy channels weren't compared, SiGe among them. The channel's gap, which the barrier for electrons subtracts, is unchecked, as are the density, the permittivity and the bonds.", "properties": {}}, "caveats": ["The potential feels no long-range field, and it sets where the ions near the interface end up, and so the interface's dipole. Melting eight pairs again in r²SCAN moved their mean barriers by up to 0.7 eV, and the standard errors leave that out.", "A stack has a gap if r²SCAN gives it over 0.3 eV at its one k-point. The others are averaged in, and the mean is unsound if they are the majority.", "By our own rule, a cell is partly crystallised if its cations' strongest Bragg peak is over half a perfect crystal's. Glassy ones have 0.15 to 0.4 of it, and some lie between.", "The hybrid's gaps of these glasses can miss those of real films by about 2 eV either way. Silica's is 9.9 eV against a measured 8.9 (Afanas'ev and Stesmans, 2000)."], "against_photoemission": "This very pair wasn't compared. In the check's SiO₂ on Si, the insulator's conduction edge over the channel's valence edge is 0.11 eV below the median of 3 series of measurements (whose values span 0.2 eV), and the barrier for holes is 1.13 eV above the median of 5 series of measurements (whose values span 0.5 eV). Nitrogen moves the valence edge, and this design may miss by another amount.", "this_stack": {"electron_barrier_ev": 2.493, "hole_barrier_ev": 4.611, "r2scan_gap_at_one_k_point_ev": 0.67}, "mean_of_all_stacks": {"electron_barrier_ev": 2.473, "hole_barrier_ev": 4.635, "percent_with_a_gap": 70.0}, "partly_crystallised": false, "strongest_bragg_peak_of_the_cations": 0.162, "mean_atom_of_the_channel_faces": {"bonds_to_insulator_anions": 1.938, "bonds_to_insulator_cations": 0.0, "bonds_along_the_face": 0.0, "share_with_under_four_bonds": 0.062}, "largest_force_left_ev_angstrom": 0.123, "quench_ps": 13.8, "structure_from_learned_potential": {"lattice_angstrom": [[10.88, 0.0, 0.0], [0.0, 10.88, 0.0], [0.0, 0.0, 32.058]], "sites_fractional": [["Si", 0.9924, 0.9624, 0.4206], ["Si", 0.2857, 0.2827, 0.4107], ["Si", 0.0249, 0.5215, 0.4241], ["Si", 0.242, 0.7169, 0.4211], ["Si", 0.5176, 0.0296, 0.4299], ["Si", 0.7445, 0.2194, 0.4268], ["Si", 0.4808, 0.4869, 0.4218], ["Si", 0.7763, 0.7594, 0.4247], ["Si", 0.1197, 0.3755, 0.3805], ["Si", 0.3839, 0.1199, 0.3808], ["Si", 0.1347, 0.8621, 0.3796], ["Si", 0.3747, 0.6147, 0.3762], ["Si", 0.6338, 0.3715, 0.3866], ["Si", 0.8799, 0.1139, 0.3826], ["Si", 0.6205, 0.8723, 0.3876], ["Si", 0.8789, 0.6203, 0.3813], ["Si", 0.9964, 0.2452, 0.3399], ["Si", 0.251, 0.9986, 0.3395], ["Si", 0.0003, 0.7471, 0.3381], ["Si", 0.2464, 0.4953, 0.3366], ["Si", 0.5063, 0.255, 0.3401], ["Si", 0.7457, 0.9949, 0.3409], ["Si", 0.5011, 0.7523, 0.3403], ["Si", 0.7496, 0.4968, 0.3407], ["Si", 0.125, 0.125, 0.297], ["Si", 0.375, 0.375, 0.297], ["Si", 0.125, 0.625, 0.297], ["Si", 0.375, 0.875, 0.297], ["Si", 0.625, 0.125, 0.297], ["Si", 0.875, 0.375, 0.297], ["Si", 0.625, 0.625, 0.297], ["Si", 0.875, 0.875, 0.297], ["Si", 0.0, 0.0, 0.2545], ["Si", 0.25, 0.25, 0.2545], ["Si", 0.0, 0.5, 0.2545], ["Si", 0.25, 0.75, 0.2545], ["Si", 0.5, 0.0, 0.2545], ["Si", 0.75, 0.25, 0.2545], ["Si", 0.5, 0.5, 0.2545], ["Si", 0.75, 0.75, 0.2545], ["Si", 0.125, 0.375, 0.2121], ["Si", 0.375, 0.125, 0.2121], ["Si", 0.125, 0.875, 0.2121], ["Si", 0.375, 0.625, 0.2121], ["Si", 0.625, 0.375, 0.2121], ["Si", 0.875, 0.125, 0.2121], ["Si", 0.625, 0.875, 0.2121], ["Si", 0.875, 0.625, 0.2121], ["Si", 0.0, 0.25, 0.1697], ["Si", 0.25, 0.0, 0.1697], ["Si", 0.0, 0.75, 0.1697], ["Si", 0.25, 0.5, 0.1697], ["Si", 0.5, 0.25, 0.1697], ["Si", 0.75, 0.0, 0.1697], ["Si", 0.5, 0.75, 0.1697], ["Si", 0.75, 0.5, 0.1697], ["Si", 0.125, 0.125, 0.1273], ["Si", 0.375, 0.375, 0.1273], ["Si", 0.125, 0.625, 0.1273], ["Si", 0.375, 0.875, 0.1273], ["Si", 0.625, 0.125, 0.1273], ["Si", 0.875, 0.375, 0.1273], ["Si", 0.625, 0.625, 0.1273], ["Si", 0.875, 0.875, 0.1273], ["Si", 0.992, 0.0066, 0.0826], ["Si", 0.2443, 0.2512, 0.0828], ["Si", 0.992, 0.5115, 0.088], ["Si", 0.2587, 0.7445, 0.0832], ["Si", 0.4956, 0.0028, 0.0797], ["Si", 0.754, 0.243, 0.0867], ["Si", 0.4907, 0.5058, 0.0858], ["Si", 0.7473, 0.7621, 0.0841], ["Si", 0.1074, 0.3852, 0.0469], ["Si", 0.3629, 0.1313, 0.035], ["Si", 0.1275, 0.8766, 0.0468], ["Si", 0.3801, 0.6181, 0.0341], ["Si", 0.6262, 0.3774, 0.0526], ["Si", 0.8582, 0.1246, 0.0354], ["Si", 0.6342, 0.8825, 0.0353], ["Si", 0.8782, 0.6405, 0.044], ["Si", 0.9465, 0.3001, 0.0061], ["Si", 0.24, 0.9781, 0.9957], ["Si", 0.0285, 0.7417, 0.0017], ["Si", 0.2071, 0.5126, 0.9983], ["Si", 0.5212, 0.2579, 0.005], ["Si", 0.7094, 0.0424, 0.9804], ["Si", 0.5558, 0.713, 0.9975], ["Si", 0.7471, 0.5043, 0.0113], ["O", 0.194, 0.6678, 0.8329], ["N", 0.2524, 0.7163, 0.6019], ["O", 0.8213, 0.5042, 0.6081], ["O", 0.5312, 0.7895, 0.9542], ["O", 0.0655, 0.9832, 0.463], ["O", 0.4158, 0.2433, 0.9122], ["O", 0.8824, 0.157, 0.7734], ["O", 0.8419, 0.4024, 0.9894], ["O", 0.0688, 0.2528, 0.8183], ["O", 0.6839, 0.802, 0.5658], ["O", 0.6315, 0.1253, 0.4404], ["Si", 0.1248, 0.1986, 0.6352], ["Si", 0.3881, 0.7382, 0.5741], ["O", 0.5697, 0.1145, 0.6179], ["O", 0.6058, 0.887, 0.6453], ["Si", 0.988, 0.9481, 0.6386], ["O", 0.0753, 0.9848, 0.7766], ["Si", 0.9631, 0.3656, 0.8143], ["O", 0.6971, 0.7465, 0.8161], ["O", 0.6024, 0.144, 0.9873], ["N", 0.7193, 0.0429, 0.9265], ["N", 0.6445, 0.325, 0.8895], ["O", 0.0106, 0.4906, 0.8348], ["O", 0.8332, 0.9148, 0.5159], ["O", 0.1154, 0.3218, 0.6649], ["Si", 0.0978, 0.3425, 0.9334], ["O", 0.7652, 0.0705, 0.6648], ["Si", 0.6365, 0.4626, 0.7647], ["O", 0.6407, 0.468, 0.8164], ["O", 0.0208, 0.6616, 0.891], ["O", 0.3622, 0.7181, 0.9059], ["O", 0.5164, 0.5734, 0.4603], ["Si", 0.0653, 0.9204, 0.9289], ["Si", 0.5113, 0.3561, 0.9178], ["O", 0.4341, 0.0063, 0.472], ["O", 0.749, 0.7112, 0.4711], ["O", 0.1529, 0.246, 0.9014], ["O", 0.6555, 0.6014, 0.9853], ["O", 0.3566, 0.8296, 0.6718], ["O", 0.3259, 0.3451, 0.7121], ["Si", 0.925, 0.3436, 0.4949], ["Si", 0.8377, 0.2919, 0.7436], ["N", 0.7791, 0.0595, 0.8489], ["O", 0.1334, 0.2315, 0.5859], ["O", 0.9926, 0.4323, 0.913], ["O", 0.5221, 0.127, 0.8494], ["O", 0.8355, 0.3338, 0.8387], ["O", 0.4083, 0.9624, 0.9076], ["O", 0.4009, 0.6477, 0.5355], ["Si", 0.552, 0.9998, 0.7504], ["O", 0.1324, 0.6206, 0.4362], ["Si", 0.6259, 0.1511, 0.5723], ["Si", 0.953, 0.5358, 0.88], ["O", 0.4131, 0.5986, 0.8351], ["N", 0.797, 0.5593, 0.8727], ["O", 0.2048, 0.4267, 0.9559], ["Al", 0.1094, 0.9596, 0.5133], ["N", 0.5296, 0.0322, 0.6996], ["O", 0.3925, 0.8817, 0.5532], ["Al", 0.7836, 0.3674, 0.583], ["O", 0.931, 0.6242, 0.6768], ["Si", 0.3746, 0.3992, 0.7561], ["Si", 0.9875, 0.8677, 0.7822], ["Si", 0.7924, 0.0491, 0.7972], ["O", 0.3185, 0.8631, 0.9752], ["O", 0.3267, 0.761, 0.4594], ["Si", 0.2353, 0.7838, 0.6504], ["Si", 0.7219, 0.4219, 0.8562], ["Al", 0.2008, 0.2767, 0.8524], ["O", 0.5552, 0.8314, 0.4984], ["O", 0.4952, 0.4796, 0.7489], ["O", 0.997, 0.7567, 0.7479], ["O", 0.9967, 0.823, 0.9601], ["O", 0.9896, 0.6821, 0.6001], ["Si", 0.8689, 0.1781, 0.6568], ["Si", 0.6466, 0.7327, 0.7702], ["Si", 0.2764, 0.5455, 0.8242], ["Si", 0.1008, 0.7486, 0.8607], ["O", 0.8925, 0.2466, 0.7001], ["O", 0.1527, 0.2015, 0.7389], ["Al", 0.0544, 0.1414, 0.7745], ["O", 0.7618, 0.0908, 0.5672], ["O", 0.9443, 0.3794, 0.7648], ["Si", 0.4245, 0.1539, 0.8104], ["Si", 0.4764, 0.9532, 0.5182], ["O", 0.1501, 0.0148, 0.9558], ["Al", 0.7161, 0.8064, 0.5131], ["O", 0.0068, 0.8092, 0.8276], ["O", 0.378, 0.3761, 0.4345], ["O", 0.2741, 0.4933, 0.7763], ["O", 0.9962, 0.0615, 0.5436], ["O", 0.6413, 0.2957, 0.5676], ["O", 0.5193, 0.3625, 0.9685], ["Si", 0.4552, 0.6217, 0.883], ["Si", 0.2144, 0.2567, 0.6981], ["O", 0.791, 0.8202, 0.8856], ["Si", 0.0036, 0.7375, 0.6983], ["O", 0.8786, 0.8684, 0.4272], ["O", 0.2492, 0.4261, 0.8517], ["O", 0.8292, 0.2629, 0.4659], ["O", 0.3005, 0.1459, 0.8415], ["Si", 0.1069, 0.762, 0.585], ["O", 0.9511, 0.8665, 0.6784], ["O", 0.0529, 0.2683, 0.5058], ["N", 0.5659, 0.8372, 0.7443], ["O", 0.1234, 0.8803, 0.6239], ["O", 0.1502, 0.8541, 0.8927], ["O", 0.546, 0.0687, 0.5386], ["Si", 0.8644, 0.9937, 0.5564], ["Al", 0.499, 0.8657, 0.6899], ["Si", 0.1042, 0.1743, 0.5407], ["O", 0.1214, 0.6317, 0.9867], ["O", 0.1475, 0.7222, 0.6846], ["O", 0.4603, 0.491, 0.906], ["O", 0.432, 0.0413, 0.7779], ["N", 0.0041, 0.0995, 0.6446], ["O", 0.2097, 0.0826, 0.5245], ["O", 0.6836, 0.6061, 0.7495], ["Al", 0.6691, 0.1544, 0.8805], ["O", 0.8621, 0.3845, 0.5363], ["Al", 0.3958, 0.1063, 0.8879], ["O", 0.8465, 0.9191, 0.7797], ["Si", 0.8732, 0.6231, 0.6292], ["O", 0.9576, 0.9896, 0.904], ["O", 0.0219, 0.2563, 0.9653], ["Si", 0.8145, 0.9689, 0.8916], ["Si", 0.4026, 0.8373, 0.9341], ["Si", 0.6212, 0.0428, 0.6579], ["O", 0.1035, 0.821, 0.5398], ["O", 0.7503, 0.7086, 0.636], ["Si", 0.6397, 0.7724, 0.6114], ["O", 0.5013, 0.7146, 0.6076], ["O", 0.247, 0.1504, 0.6614], ["O", 0.5881, 0.6845, 0.8822], ["O", 0.6641, 0.0676, 0.7731], ["Al", 0.4497, 0.6951, 0.4871], ["O", 0.9013, 0.9177, 0.5987], ["O", 0.9692, 0.4572, 0.4651], ["N", 0.6988, 0.3403, 0.7448], ["O", 0.4113, 0.285, 0.788], ["Si", 0.7247, 0.7015, 0.8653], ["O", 0.8393, 0.266, 0.6197]]}, "structure_after_r2scan": {"lattice_angstrom": [[10.88, 0.0, 0.0], [0.0, 10.88, 0.0], [0.0, 0.0, 32.058]], "sites_fractional": [["Si", 0.9918, 0.9658, 0.4203], ["Si", 0.2892, 0.2898, 0.4106], ["Si", 0.0255, 0.5272, 0.4247], ["Si", 0.2411, 0.7201, 0.4216], ["Si", 0.5203, 0.0348, 0.4297], ["Si", 0.7456, 0.222, 0.4267], ["Si", 0.4825, 0.4902, 0.422], ["Si", 0.7774, 0.7635, 0.4251], ["Si", 0.1193, 0.379, 0.3813], ["Si", 0.3844, 0.1236, 0.3811], ["Si", 0.1351, 0.8655, 0.3802], ["Si", 0.3746, 0.6172, 0.3769], ["Si", 0.6352, 0.3741, 0.3872], ["Si", 0.8797, 0.1164, 0.3827], ["Si", 0.6207, 0.8746, 0.3884], ["Si", 0.8787, 0.6236, 0.3819], ["Si", 0.9975, 0.2467, 0.3399], ["Si", 0.2519, 1.0, 0.3395], ["Si", 0.0018, 0.7488, 0.3384], ["Si", 0.2479, 0.4969, 0.3367], ["Si", 0.5081, 0.2576, 0.3401], ["Si", 0.7461, 0.9957, 0.341], ["Si", 0.5015, 0.7536, 0.3405], ["Si", 0.751, 0.4983, 0.3407], ["Si", 0.125, 0.125, 0.297], ["Si", 0.375, 0.375, 0.297], ["Si", 0.125, 0.625, 0.297], ["Si", 0.375, 0.875, 0.297], ["Si", 0.625, 0.125, 0.297], ["Si", 0.875, 0.375, 0.297], ["Si", 0.625, 0.625, 0.297], ["Si", 0.875, 0.875, 0.297], ["Si", 0.0, 0.0, 0.2545], ["Si", 0.25, 0.25, 0.2545], ["Si", 0.0, 0.5, 0.2545], ["Si", 0.25, 0.75, 0.2545], ["Si", 0.5, 0.0, 0.2545], ["Si", 0.75, 0.25, 0.2545], ["Si", 0.5, 0.5, 0.2545], ["Si", 0.75, 0.75, 0.2545], ["Si", 0.125, 0.375, 0.2121], ["Si", 0.375, 0.125, 0.2121], ["Si", 0.125, 0.875, 0.2121], ["Si", 0.375, 0.625, 0.2121], ["Si", 0.625, 0.375, 0.2121], ["Si", 0.875, 0.125, 0.2121], ["Si", 0.625, 0.875, 0.2121], ["Si", 0.875, 0.625, 0.2121], ["Si", 0.0, 0.25, 0.1697], ["Si", 0.25, 0.0, 0.1697], ["Si", 0.0, 0.75, 0.1697], ["Si", 0.25, 0.5, 0.1697], ["Si", 0.5, 0.25, 0.1697], ["Si", 0.75, 0.0, 0.1697], ["Si", 0.5, 0.75, 0.1697], ["Si", 0.75, 0.5, 0.1697], ["Si", 0.125, 0.125, 0.1273], ["Si", 0.375, 0.375, 0.1273], ["Si", 0.125, 0.625, 0.1273], ["Si", 0.375, 0.875, 0.1273], ["Si", 0.625, 0.125, 0.1273], ["Si", 0.875, 0.375, 0.1273], ["Si", 0.625, 0.625, 0.1273], ["Si", 0.875, 0.875, 0.1273], ["Si", 0.9928, 0.005, 0.083], ["Si", 0.2446, 0.25, 0.0833], ["Si", 0.9931, 0.5107, 0.0884], ["Si", 0.2598, 0.7427, 0.0836], ["Si", 0.4957, 0.0015, 0.0801], ["Si", 0.7542, 0.2418, 0.0869], ["Si", 0.4909, 0.5053, 0.0862], ["Si", 0.7483, 0.7612, 0.0847], ["Si", 0.1078, 0.3822, 0.0479], ["Si", 0.3619, 0.1292, 0.0352], ["Si", 0.1275, 0.874, 0.0477], ["Si", 0.379, 0.6154, 0.0343], ["Si", 0.6252, 0.3757, 0.0537], ["Si", 0.8599, 0.1223, 0.036], ["Si", 0.6332, 0.8796, 0.0366], ["Si", 0.8782, 0.6391, 0.0448], ["Si", 0.9467, 0.2985, 0.0077], ["Si", 0.2405, 0.9737, 0.9969], ["Si", 0.0294, 0.7377, 0.0034], ["Si", 0.2064, 0.5083, 0.9998], ["Si", 0.5217, 0.2544, 0.0065], ["Si", 0.7103, 0.0392, 0.9828], ["Si", 0.5552, 0.7096, 0.9993], ["Si", 0.7469, 0.5017, 0.0131], ["O", 0.1942, 0.6627, 0.8344], ["N", 0.2535, 0.7245, 0.6014], ["O", 0.8208, 0.5121, 0.6074], ["O", 0.5332, 0.7857, 0.9557], ["O", 0.0644, 0.993, 0.4628], ["O", 0.4179, 0.2376, 0.9129], ["O", 0.883, 0.1543, 0.7747], ["O", 0.8415, 0.3996, 0.9912], ["O", 0.0698, 0.2488, 0.8191], ["O", 0.6849, 0.8101, 0.5654], ["O", 0.6344, 0.1281, 0.4425], ["Si", 0.1255, 0.204, 0.6352], ["Si", 0.3896, 0.7451, 0.5734], ["O", 0.5703, 0.1215, 0.6187], ["O", 0.6075, 0.8935, 0.645], ["Si", 0.9882, 0.9545, 0.6382], ["O", 0.0756, 0.9835, 0.7777], ["Si", 0.964, 0.3614, 0.8155], ["O", 0.6936, 0.743, 0.817], ["O", 0.6018, 0.1399, 0.9886], ["N", 0.7199, 0.0386, 0.9282], ["N", 0.6462, 0.3209, 0.8909], ["O", 0.0111, 0.4867, 0.8358], ["O", 0.8324, 0.9227, 0.516], ["O", 0.117, 0.3249, 0.6661], ["Si", 0.0977, 0.3396, 0.9344], ["O", 0.7662, 0.0758, 0.6648], ["Si", 0.6373, 0.4602, 0.7662], ["O", 0.6408, 0.4634, 0.8178], ["O", 0.0194, 0.6587, 0.8917], ["O", 0.3627, 0.7127, 0.9077], ["O", 0.517, 0.5776, 0.4605], ["Si", 0.0651, 0.9151, 0.9301], ["Si", 0.5124, 0.3513, 0.9188], ["O", 0.4358, 0.0138, 0.4722], ["O", 0.7497, 0.7146, 0.4717], ["O", 0.1526, 0.2425, 0.9024], ["O", 0.6541, 0.598, 0.9872], ["O", 0.3561, 0.8393, 0.6715], ["O", 0.3277, 0.3426, 0.7136], ["Si", 0.9236, 0.3496, 0.4946], ["Si", 0.8386, 0.2892, 0.7448], ["N", 0.78, 0.0551, 0.8502], ["O", 0.1338, 0.2382, 0.5862], ["O", 0.9925, 0.4294, 0.9141], ["O", 0.5241, 0.123, 0.8502], ["O", 0.8371, 0.3293, 0.8401], ["O", 0.4108, 0.9566, 0.9086], ["O", 0.4044, 0.6541, 0.5353], ["Si", 0.5539, 0.0004, 0.7508], ["O", 0.1311, 0.6265, 0.4384], ["Si", 0.6259, 0.1571, 0.5726], ["Si", 0.9527, 0.5323, 0.8809], ["O", 0.4127, 0.5937, 0.8365], ["N", 0.7968, 0.5556, 0.8735], ["O", 0.2045, 0.4233, 0.9571], ["Al", 0.1102, 0.9677, 0.5124], ["N", 0.5333, 0.0348, 0.7004], ["O", 0.3929, 0.889, 0.5532], ["Al", 0.7832, 0.3738, 0.583], ["O", 0.9306, 0.6308, 0.676], ["Si", 0.3751, 0.3964, 0.7576], ["Si", 0.9886, 0.8653, 0.7825], ["Si", 0.7936, 0.0455, 0.7985], ["O", 0.3201, 0.8594, 0.9764], ["O", 0.3247, 0.7664, 0.4603], ["Si", 0.2363, 0.7913, 0.6496], ["Si", 0.7227, 0.4175, 0.8574], ["Al", 0.2013, 0.2714, 0.8535], ["O", 0.5555, 0.8372, 0.4986], ["O", 0.4955, 0.4771, 0.7512], ["O", 0.998, 0.7575, 0.7472], ["O", 0.9973, 0.8178, 0.9614], ["O", 0.991, 0.6903, 0.5999], ["Si", 0.8692, 0.1838, 0.657], ["Si", 0.6456, 0.7315, 0.7707], ["Si", 0.2764, 0.5407, 0.8255], ["Si", 0.1004, 0.7448, 0.8614], ["O", 0.8944, 0.2462, 0.7013], ["O", 0.1537, 0.1994, 0.7391], ["Al", 0.055, 0.1397, 0.7746], ["O", 0.763, 0.0984, 0.5685], ["O", 0.945, 0.3761, 0.7662], ["Si", 0.426, 0.1508, 0.8116], ["Si", 0.4775, 0.9592, 0.5179], ["O", 0.1494, 0.01, 0.9572], ["Al", 0.7166, 0.8132, 0.5125], ["O", 0.0085, 0.8053, 0.8276], ["O", 0.3785, 0.3815, 0.4361], ["O", 0.2732, 0.4893, 0.7775], ["O", 0.9969, 0.0684, 0.5443], ["O", 0.6405, 0.302, 0.5688], ["O", 0.5209, 0.3577, 0.9694], ["Si", 0.4553, 0.6168, 0.8844], ["Si", 0.2154, 0.2568, 0.6985], ["O", 0.7903, 0.8153, 0.8866], ["Si", 0.0048, 0.7431, 0.6973], ["O", 0.8796, 0.8719, 0.43], ["O", 0.2498, 0.4208, 0.8528], ["O", 0.8287, 0.2667, 0.4664], ["O", 0.302, 0.1411, 0.8427], ["Si", 0.1083, 0.7695, 0.5842], ["O", 0.9527, 0.8738, 0.6785], ["O", 0.052, 0.2756, 0.5065], ["N", 0.5663, 0.8371, 0.7446], ["O", 0.1241, 0.8885, 0.6238], ["O", 0.15, 0.8498, 0.8937], ["O", 0.5466, 0.0737, 0.5395], ["Si", 0.8645, 0.001, 0.5563], ["Al", 0.5001, 0.8696, 0.6896], ["Si", 0.1043, 0.1814, 0.5407], ["O", 0.1207, 0.6274, 0.9881], ["O", 0.1486, 0.7289, 0.6837], ["O", 0.4609, 0.4863, 0.9073], ["O", 0.4333, 0.0395, 0.7786], ["N", 0.0042, 0.1059, 0.6446], ["O", 0.2101, 0.0895, 0.5251], ["O", 0.6832, 0.6036, 0.7511], ["Al", 0.6718, 0.1509, 0.8822], ["O", 0.8616, 0.3886, 0.5366], ["Al", 0.3982, 0.1003, 0.8889], ["O", 0.847, 0.9156, 0.7808], ["Si", 0.8735, 0.6308, 0.6282], ["O", 0.957, 0.9839, 0.9055], ["O", 0.0219, 0.255, 0.9667], ["Si", 0.8138, 0.9641, 0.893], ["Si", 0.4047, 0.8321, 0.9355], ["Si", 0.6222, 0.0481, 0.658], ["O", 0.1041, 0.83, 0.5395], ["O", 0.7504, 0.7157, 0.6356], ["Si", 0.64, 0.7793, 0.6106], ["O", 0.5012, 0.7227, 0.6078], ["O", 0.2472, 0.153, 0.6613], ["O", 0.5879, 0.6798, 0.8835], ["O", 0.6655, 0.0655, 0.7745], ["Al", 0.4504, 0.7007, 0.4862], ["O", 0.9008, 0.9244, 0.5987], ["O", 0.9675, 0.465, 0.466], ["N", 0.6998, 0.3378, 0.7465], ["O", 0.4115, 0.2827, 0.7897], ["Si", 0.7237, 0.6974, 0.866], ["O", 0.8396, 0.2765, 0.6214]]}, "definitions": "The barrier for holes is the channel's valence edge less the insulator's, and that for electrons is the insulator's conduction edge less the channel's. By our own rule, the glass's valence edge passes over one filled level for every 20 anions, which in oxides usually puts it 0.2 to 0.7 eV under the highest, and with nitrogen can put it further. Its conduction edge passes over up to as many empty levels that are spread over fewer than ten atoms.", "run_times": ["r²SCAN and HSE06 on the channel's crystal in our DFT code (8 atoms): 26 s on 16 vCPUs (Intel Xeon).", "melt, quench and vibrations of the glass with PET-MAD, 6 runs (118 atoms): 1,769 to 3,896 s each on 4 vCPUs (AMD EPYC).", "r²SCAN relaxation of the glass in our DFT code, 6 runs (118 atoms): 90 to 330 s each on 16 vCPUs (AMD EPYC, Intel Xeon).", "levels of the glass in our DFT code, once with HSE06 and twice with dielectric-dependent PBE0, 6 runs (118 atoms): 316 to 517 s each on 16 vCPUs (AMD EPYC, Intel Xeon).", "melt and quench of the insulator on the channel with PET-MAD, 10 runs (230 atoms): 725 to 2,435 s each on 16 vCPUs (AMD EPYC, Intel Xeon).", "r²SCAN relaxation of the stack in our DFT code, 10 runs (230 atoms): 110 to 191 s each on 16 vCPUs (AMD EPYC, Intel Xeon)."]}